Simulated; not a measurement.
{"formula": "Al4SbAs3", "space_group": "P-43m", "property": "electronic permittivity and Born charges", "method": {"name": "HSE06 perturbation theory, with the ions held, on the structure from r²SCAN+rVV10", "program": "dft", "known_error": "In our tests of HSE06 on 19 crystals without moments, the electronic permittivity was typically 2% from the measured one, and at worst 35% too low."}, "notes": ["The indices and the reflectance, at normal incidence, hold well below the gap and above the vibrations, and the polarisability is by Clausius and Mossotti's relation.", "Tensors have x along a and y in the plane of a and b, and a Born tensor is that of the atom at its site's listed position, with a row for each direction of the field.", "The structure's stability wasn't tested in HSE06.", "The values leave out spin–orbit coupling.", "The remaining notes are on the crystal's structure and ground state.", "Without spin–orbit coupling, a narrow gap in r²SCAN+rVV10 of a compound of Sb, Te, Hg or Tl can be too wide as well as too narrow.", "With spin–orbit coupling a gap in r²SCAN+rVV10 is usually too narrow, so it needn't be nearer the real one than the gap without."], "caution": "Some of these results are doubtful; see the notes after them.", "values": {"electronic_permittivity": 8.71, "refractive_index": 2.95, "principal_refractive_indices": [2.952, 2.952, 2.952], "birefringence": 0.0, "reflectance_below_the_gap": 0.244, "electronic_polarisability_Å3_per_formula_unit": 33.4, "electronic_permittivity_tensor": [[8.71, 0, 0], [0, 8.71, 0], [0, 0, 8.71]], "born_charges_e": [{"site": "Al", "mean": 2.09, "tensor": [[2.09, -0.07, -0.07], [-0.07, 2.09, -0.07], [-0.07, -0.07, 2.09]]}, {"site": "Sb", "mean": -1.76}, {"site": "As", "mean": -2.19, "tensor": [[-2.42, 0, 0], [0, -2.08, 0], [0, 0, -2.08]]}]}, "structure": {"cell": {"a": 5.79}, "sites": [["Al", "4e", 0.2591, 0.2591, 0.2591], ["Sb", "1a", 0, 0, 0], ["As", "3c", 0, 0.5, 0.5]], "relaxed_in": "r²SCAN+rVV10", "starting_structure": "an ordered model of a disordered alloy, made by putting other elements into a structure from the Materials Project or the Crystallography Open Database and relaxing it with the learned potential PET-OMat"}, "ground_state": {"method": "r²SCAN+rVV10", "program": "dft", "energy_above_hull_meV_per_atom": 30, "magnetic_order": "none"}, "notes_on_the_results": {"notes": ["Where the gap without exact exchange is narrow or closed, as it is here, HSE06's electronic permittivity can be far off."]}, "run_times": {"this_property": ["HSE06 single point (8 atoms, 54 k-points): 12 s on 16 vCPUs (AMD EPYC).", "HSE06 DFPT permittivity and Born charges with their ground state (8 atoms, 54 k-points, 96-point k-mesh for the field's response in a reduced basis, 2×2×2 k-mesh for the exact exchange in that response): 3.9 min on 32 vCPUs (AMD EPYC).", "Together these used 2.1 vCPU-hours."]}}